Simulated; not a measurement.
{"formula": "CaMn2(P2O7)2", "space_group": "P1", "property": "Bader charges", "method": {"name": "r²SCAN+U (U = 1.7 eV on Mn), with Bader's analysis of the density", "program": "our DFT code", "known_error": "In our tests on over 100 crystals, our DFT code's and VASP's mean charges of an element differed by 0.01 e in the median, and by about 0.3 e at most, in perchlorates, where our DFT code's match a calculation with all the electrons."}, "notes": ["Sites are numbered by element in the order of the structure's list, and are given only where an element's atoms differ by 0.05 e or more.", "A Bader charge is not an oxidation state: in a salt it's usually smaller, and in an alloy it also counts how the atoms share the space.", "Our own script averages the atoms' charges, and gives any maximum of the density on a bond between two like atoms of a non-metal or metalloid to those atoms.", "The remaining notes are on the crystal's structure and ground state.", "In our tests on oxides, the gap in r²SCAN with a U missed measured ones by 0.5 eV on average, and was about as often too wide as too narrow.", "r²SCAN+U can choose the wrong magnetic order, or give one to a crystal that really has none."], "caution": "The crystal's structure or ground state is in some doubt; see the notes after the results.", "structure": {"cell": {"a": 5.223, "b": 6.018, "c": 10.263, "alpha": 74.87, "beta": 86.92, "gamma": 74.64}, "sites": [["Ca", "1a", -0.0006, 0.0036, -0.0009], ["Mn", "1a", 0.0772, 0.9471, 0.6351], ["Mn", "1a", 0.0941, 0.5938, 0.2806], ["P", "1a", 0.2138, 0.4431, 0.5893], ["P", "1a", 0.5203, 0.045, 0.7798], ["P", "1a", 0.6461, 0.5006, 0.1226], ["P", "1a", 0.9319, 0.118, 0.3301], ["O", "1a", 0.0187, 0.9385, 0.2433], ["O", "1a", 0.0345, 0.2784, 0.5969], ["O", "1a", 0.0948, 0.6236, 0.6692], ["O", "1a", 0.1367, 0.2626, 0.3172], ["O", "1a", 0.274, 0.5605, 0.4439], ["O", "1a", 0.3688, 0.0969, 0.9009], ["O", "1a", 0.354, 0.6325, 0.114], ["O", "1a", 0.4173, 0.8784, 0.7177], ["O", "1a", 0.4884, 0.2885, 0.6595], ["O", "1a", 0.6639, 0.3003, 0.2669], ["O", "1a", 0.7583, 0.373, 0.018], ["O", "1a", 0.8205, 0.9628, 0.8032], ["O", "1a", 0.8151, 0.6647, 0.1477], ["O", "1a", 0.8724, -0.0009, 0.4724]], "relaxed_in": "r²SCAN+U (U = 1.7 eV on Mn)", "starting_structure": "a calculated one from the Alexandria database"}, "values": {"mean_charges_e": {"Ca": 1.7, "Mn": 1.92, "P": 3.88, "O": -1.5}, "charges_of_unlike_sites_e": {"O1": -1.48, "O2": -1.46, "O3": -1.43, "O4": -1.45, "O5": -1.46, "O6": -1.56, "O7": -1.53, "O8": -1.45, "O9": -1.6, "O10": -1.6, "O11": -1.55, "O12": -1.54, "O13": -1.47, "O14": -1.48}, "mean_basin_volumes_Å3": {"Ca": 13.3, "Mn": 9.4, "P": 2.9, "O": 16.6}}, "ground_state": {"method": "r²SCAN+U", "program": "our DFT code", "energy_above_hull_meV_per_atom": 42, "magnetic_order": "ferromagnetic", "kind_of_order_is_decided_in_this_method": false}, "notes_on_the_results": {"notes": ["The basins leave out 8% of the cell, where the density is under 0.001 electrons per bohr³.", "The remaining notes are on the crystal's structure and ground state.", "Another structure of this formula, one from the Materials Project in space group P1 too but with its atoms arranged differently, lies 14 meV per atom below the crystal.", "The magnetic order is undecided, since the lowest states are too close to rank with confidence."]}, "run_times": {"this_property": ["Our DFT code, r²SCAN+U single point with Bader charges (21 atoms, 144 k-points, spin-polarised): 1.9 min on 16 vCPUs (AMD EPYC)."]}}